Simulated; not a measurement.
{"formula": "BaYbMgAs2", "space_group": "Cmc2_1", "property": "plasma frequency and Fermi velocity", "method": {"name": "r²SCAN+rVV10", "program": "The DFT code and BoltzTraP2 26.3.1", "known_error": "In our tests on 28 metals, its plasma frequencies missed the measured ones by 13% in the median and were mostly too high, most of all in the magnets Fe and FeSn, at 1.7 and 2.6 times the measured."}, "notes": ["BoltzTraP2 interpolated the bands from 352 irreducible k-points. The sums over the Fermi surface are at 300 K, without spin–orbit coupling. The plasma frequency is Drude's, unscreened. All electrons are taken to have one mean free path λ, which isn't calculated. Correlations that make electrons heavier are left out.", "r²SCAN+rVV10 puts ytterbium's filled 4f states too high, so the real crystal may be a semiconductor, with no Fermi surface.", "The remaining notes are on the crystal's structure and ground state.", "r²SCAN binds trivalent Yb too weakly, by about 0.6 eV for each Yb atom beyond its usual error, and divalent YbCl₂ by 0.4, in our tests against measurement."], "caution": "Some of these results are doubtful; see the notes after them.", "structure": {"cell": {"a": 4.417, "b": 17.741, "c": 6.972}, "sites": [["Ba", "4a", 0, 0.1977, 0], ["Yb", "4a", 0, 0.0252, 0.2906], ["Mg", "4a", 0, 0.4061, 0.1209], ["As", "4a", 0, 0.162, 0.5199], ["As", "4a", 0, 0.4468, 0.5011]], "relaxed_in": "r²SCAN+rVV10", "starting_structure": "a calculated one from the Open Quantum Materials Database"}, "values": {"plasma_frequency_eV": 0.65, "rms_fermi_velocity_1e5_m_per_s": 1.44, "resistivity_times_mean_free_path_1e-16_ohm_m2": 295, "lowest_plasma_frequency_eV": 0.4, "highest_plasma_frequency_eV": 0.94, "resistivity_times_mean_free_path_along_best_axis_1e-16_ohm_m2": 164, "resistivity_times_mean_free_path_along_worst_axis_1e-16_ohm_m2": 655}, "ground_state": {"method": "r²SCAN+rVV10", "program": "dft", "energy_above_hull_meV_per_atom": 0, "magnetic_order": "none"}, "notes_on_the_results": {"notes": ["The plasma frequency is 0.94 eV along a, 0.46 along c and 0.40 along b, with a root mean square of 0.65. On their own k-mesh, these sums have 0.21 states per eV and atom at the Fermi level.", "The resistivity times λ is 164 × 10⁻¹⁶ Ω m² along a, 394 along c and 655 along b, with a harmonic mean of 295.", "In this method it has few carriers, whose number rests on a slight overlap of the bands, so these figures are only rough.", "The remaining notes are on the crystal's structure and ground state.", "r²SCAN puts ytterbium's filled 4f states too high, which often closes a gap. In that functional the crystal's electrons nearly fill whole bands, so the real one may well be a semiconductor.", "Spin–orbit coupling takes the ground state's density of states at the Fermi level from 0.30 to 1.69 per eV per atom. So large a change may come from a sharp peak, and is then unreliable."]}, "run_times": {"this_property": ["r²SCAN+rVV10 single point with band energies, 5 runs (10 atoms, 162 k-points): from 14 s (bands at 144 k-points) to 61 s (bands at 320 k-points) on 16 vCPUs, summing to 2.7 min.", "BoltzTraP2, band interpolation and Boltzmann transport, 3 runs (10 atoms, 16 bands): from 5 s (80 irreducible k-points) to 6 s (352 irreducible k-points) on 4 vCPUs (Intel Xeon), summing to 17 s.", "Together these used 44 vCPU-minutes."]}}